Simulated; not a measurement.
{"material": "amorphous La₀.₈Be₀.₂O₁.₄ on GaN", "family": "amorphous insulators on GaN and silicon carbide", "design": {"channel": "GaN", "host": "La", "guest": "Be", "share": 0.2, "nitrogen": 0}, "what": "one cell of amorphous La₀.₈Be₀.₂O₁.₄", "formula": "Be8La32O56", "method": "Quenched from the melt with the learned potential PET-MAD, which also gave the vibrations, and relaxed with its cell in r²SCAN (our DFT code). The gap with vibrations is from one snapshot, so its difference from the gap at rest is noisy. A gap is at Γ. It passes over one filled level for every 20 anions, and up to as many empty ones that are spread over fewer than ten atoms. The optical permittivity is from r²SCAN in VASP.", "check_against_measurements": {"summary": "Barriers for holes were compared with 18 photoemission values from three groups, mostly of simple oxides on GaN. A change of insulator within one group's values was 0.63 eV off, against 1.03 eV for predicting no change, but among the metal oxides alone it was hardly better than predicting no change. Barriers for electrons failed the same check (1.6 eV off, no better than no change), and oxynitrides, the interface's own dipole and the other properties are unchecked.", "properties": {"barrier for holes": {"bar": "missed, with an error in a change of 0.63 eV, where 0.5 was allowed and predicting no change gives 1.03", "least_change_taken_as_resolved": "0.65 eV"}}, "failed": {"barrier for electrons": "an error in a change of 1.63 eV, against a bar of 0.50 and 1.60 for predicting no change"}}, "known_limit": "Against 12 measured cases on GaN and SiC, ten of this method's conduction edges were within about 0.8 eV, as often high as low. MgO's was about 3 eV too low, and that of an oxide of Al and Ti 1.5 eV too high. So a change in the barrier for electrons between insulators was no better than predicting none.", "caveats": ["By our own rule, a cell is partly crystallised if its cations' strongest Bragg peak is over half a perfect crystal's. Glassy ones have 0.15 to 0.4 of it, and some lie between.", "The hybrid's gaps of these glasses can miss those of real films by about 2 eV either way. Silica's is 9.9 eV against a measured 8.9 (Afanas'ev and Stesmans, 2000), and MgO's barriers on GaN are 2.3 eV for holes and 0.1 for electrons, against a measured 1.2 and 2.8 (Supardan and colleagues, 2019)."], "quench_ps": 13.8, "partly_crystallised": false, "density_g_cm3": 5.763, "optical_permittivity_zz": 4.034, "gap_ev": {"r2scan": 3.769, "hse06": 4.755, "dielectric_dependent_pbe0": 5.475, "dielectric_dependent_pbe0_with_vibrations": 5.407}, "cations": {"Be": {"anions_around": 3.5, "median_bond_angstrom": 1.618}, "La": {"anions_around": 6.5, "median_bond_angstrom": 2.47}}, "largest_force_left_ev_angstrom": 0.028, "structure_from_learned_potential": {"lattice_angstrom": [[11.589, 0.0, 0.0], [0.0, 11.589, 0.0], [0.0, 0.0, 11.589]], "sites_fractional": [["O", 0.8111, 0.3139, 0.8595], ["O", 0.9059, 0.6546, 0.7027], ["Be", 0.0633, 0.0989, 0.7328], ["Be", 0.0478, 0.6757, 0.321], ["O", 0.0222, 0.7312, 0.8995], ["La", 0.7576, 0.1578, 0.9656], ["La", 0.222, 0.7614, 0.48], ["O", 0.4379, 0.6166, 0.4054], ["La", 0.1256, 0.6236, 0.7569], ["La", 0.1356, 0.776, 0.0517], ["O", 0.8506, 0.4757, 0.575], ["La", 0.0792, 0.0924, 0.4595], ["O", 0.2133, 0.4762, 0.8915], ["Be", 0.3732, 0.7229, 0.6826], ["La", 0.8688, 0.8943, 0.2135], ["O", 0.3006, 0.1157, 0.0878], ["La", 0.6062, 0.8686, 0.7432], ["O", 0.8827, 0.4161, 0.3151], ["O", 0.2679, 0.908, 0.9645], ["O", 0.9466, 0.07, 0.6493], ["La", 0.7937, 0.5678, 0.2087], ["O", 0.1124, 0.8106, 0.6467], ["La", 0.9027, 0.2772, 0.6818], ["La", 0.5778, 0.4022, 0.0604], ["La", 0.5582, 0.794, 0.4243], ["O", 0.7666, 0.8294, 0.848], ["Be", 0.3585, 0.8033, 0.9358], ["O", 0.2438, 0.3752, 0.5306], ["O", 0.1788, 0.0966, 0.6389], ["O", 0.2378, 0.4225, 0.276], ["La", 0.3464, 0.5958, 0.2167], ["O", 0.7839, 0.0528, 0.1377], ["Be", 0.1742, 0.327, 0.2013], ["La", 0.8963, 0.2185, 0.2406], ["La", 0.0725, 0.4198, 0.4226], ["La", 0.2586, 0.2791, 0.7115], ["O", 0.4301, 0.2378, 0.5652], ["La", 0.4351, 0.5049, 0.576], ["O", 0.5342, 0.4148, 0.3955], ["O", 0.2387, 0.9575, 0.4164], ["La", 0.4448, 0.0625, 0.9555], ["La", 0.9327, 0.8705, 0.7429], ["La", 0.4207, 0.5678, 0.8764], ["La", 0.9993, 0.3829, 0.9462], ["O", 0.0753, 0.2222, 0.8016], ["O", 0.9498, 0.2106, 0.0453], ["O", 0.7366, 0.1853, 0.3716], ["O", 0.7876, 0.8454, 0.5868], ["O", 0.0587, 0.6299, 0.4487], ["O", 0.5753, 0.9677, 0.5504], ["O", 0.7064, 0.2808, 0.145], ["O", 0.4343, 0.8048, 0.2688], ["O", 0.3699, 0.8418, 0.609], ["O", 0.6099, 0.58, 0.958], ["La", 0.3931, 0.0414, 0.5387], ["Be", 0.911, 0.5256, 0.6797], ["O", 0.51, 0.976, 0.1228], ["O", 0.0698, 0.9995, 0.8319], ["La", 0.5605, 0.7796, 0.0941], ["O", 0.3764, 0.452, 0.054], ["O", 0.6367, 0.0561, 0.8136], ["O", 0.1132, 0.2389, 0.2839], ["O", 0.1669, 0.3379, 0.0688], ["La", 0.2423, 0.9306, 0.7589], ["La", 0.8041, 0.65, 0.9148], ["O", 0.2848, 0.6257, 0.6213], ["O", 0.6876, 0.9133, 0.3281], ["O", 0.8927, 0.5227, 0.0437], ["O", 0.499, 0.6652, 0.6909], ["O", 0.3777, 0.1086, 0.7654], ["O", 0.7605, 0.7425, 0.1013], ["O", 0.0017, 0.4571, 0.7454], ["O", 0.4337, 0.4017, 0.7541], ["O", 0.1608, 0.702, 0.2556], ["O", 0.5633, 0.5639, 0.2106], ["La", 0.3686, 0.2975, 0.3812], ["La", 0.5634, 0.2302, 0.7351], ["O", 0.6772, 0.6085, 0.4069], ["O", 0.9226, 0.0223, 0.3669], ["O", 0.9781, 0.2635, 0.4917], ["La", 0.1175, 0.1026, 0.0109], ["O", 0.5573, 0.2362, 0.9497], ["La", 0.32, 0.9716, 0.2249], ["La", 0.769, 0.0387, 0.5105], ["La", 0.7284, 0.368, 0.4495], ["Be", 0.2558, 0.4166, 0.0057], ["O", 0.3532, 0.7083, 0.0408], ["O", 0.7173, 0.2361, 0.6059], ["O", 0.4246, 0.1065, 0.3409], ["O", 0.9213, 0.7041, 0.2932], ["Be", 0.5569, 0.5488, 0.3491], ["O", 0.309, 0.7362, 0.8155], ["O", 0.4866, 0.8499, 0.9113], ["La", 0.6151, 0.0957, 0.2429], ["La", 0.8519, 0.6774, 0.5016], ["O", 0.0675, 0.9421, 0.1278]]}, "structure_after_r2scan": {"lattice_angstrom": [[11.414, -0.118, 0.341], [-0.118, 11.55, -0.245], [0.341, -0.245, 11.847]], "sites_fractional": [["O", 0.8024, 0.2919, 0.8631], ["O", 0.9005, 0.668, 0.7019], ["Be", 0.0635, 0.1068, 0.731], ["Be", 0.0561, 0.6769, 0.3209], ["O", 0.0233, 0.719, 0.9158], ["La", 0.7559, 0.1373, 0.9678], ["La", 0.2287, 0.7522, 0.4863], ["O", 0.4319, 0.6125, 0.4024], ["La", 0.1236, 0.6231, 0.7638], ["La", 0.1426, 0.7696, 0.0575], ["O", 0.8574, 0.4813, 0.5768], ["La", 0.084, 0.1053, 0.4647], ["O", 0.2109, 0.4766, 0.8914], ["Be", 0.3732, 0.7225, 0.6852], ["La", 0.876, 0.8915, 0.2219], ["O", 0.2976, 0.1126, 0.1073], ["La", 0.61, 0.8696, 0.738], ["O", 0.8803, 0.4152, 0.3084], ["O", 0.2633, 0.9152, 0.9613], ["O", 0.9503, 0.0773, 0.6477], ["La", 0.7902, 0.5711, 0.2141], ["O", 0.1132, 0.8042, 0.6568], ["La", 0.8993, 0.2858, 0.6835], ["La", 0.6025, 0.4034, 0.0444], ["La", 0.5588, 0.7953, 0.4197], ["O", 0.7635, 0.8353, 0.8562], ["Be", 0.3575, 0.8109, 0.9314], ["O", 0.2068, 0.3274, 0.5168], ["O", 0.184, 0.0929, 0.6394], ["O", 0.2473, 0.4185, 0.2732], ["La", 0.3575, 0.5945, 0.2108], ["O", 0.7928, 0.0398, 0.1394], ["Be", 0.1814, 0.326, 0.1947], ["La", 0.899, 0.2114, 0.2378], ["La", 0.0645, 0.4148, 0.4118], ["La", 0.2617, 0.2824, 0.7055], ["O", 0.424, 0.2419, 0.5647], ["La", 0.4607, 0.5144, 0.5786], ["O", 0.54, 0.4134, 0.4032], ["O", 0.2372, 0.9458, 0.4204], ["La", 0.4413, 0.0681, 0.9602], ["La", 0.929, 0.8804, 0.7383], ["La", 0.4227, 0.572, 0.8762], ["La", 0.9924, 0.3748, 0.9484], ["O", 0.0703, 0.2382, 0.7873], ["O", 0.9492, 0.2034, 0.0402], ["O", 0.7352, 0.1842, 0.371], ["O", 0.7917, 0.8508, 0.5883], ["O", 0.0616, 0.6302, 0.4433], ["O", 0.575, 0.9742, 0.5549], ["O", 0.6878, 0.2555, 0.1365], ["O", 0.4495, 0.8048, 0.262], ["O", 0.3701, 0.8381, 0.6101], ["O", 0.6075, 0.5973, 0.9521], ["La", 0.3913, 0.0431, 0.5364], ["Be", 0.901, 0.5379, 0.6852], ["O", 0.5168, 0.9824, 0.1124], ["O", 0.0639, 0.0134, 0.8314], ["La", 0.5707, 0.7911, 0.0737], ["O", 0.3801, 0.4608, 0.0419], ["O", 0.6351, 0.0566, 0.8135], ["O", 0.1052, 0.2417, 0.2711], ["O", 0.1678, 0.3406, 0.0665], ["La", 0.2411, 0.9343, 0.7615], ["La", 0.814, 0.6535, 0.917], ["O", 0.2906, 0.6154, 0.6263], ["O", 0.695, 0.915, 0.3365], ["O", 0.8434, 0.4959, 0.0382], ["O", 0.5062, 0.6757, 0.6883], ["O", 0.3723, 0.1146, 0.7755], ["O", 0.7684, 0.7404, 0.107], ["O", 0.9666, 0.4751, 0.7719], ["O", 0.4457, 0.4105, 0.7459], ["O", 0.1717, 0.7012, 0.2517], ["O", 0.5709, 0.5439, 0.2151], ["La", 0.3679, 0.2988, 0.3831], ["La", 0.5626, 0.228, 0.7405], ["O", 0.6728, 0.6111, 0.4137], ["O", 0.9338, 0.0241, 0.3696], ["O", 0.9523, 0.2617, 0.4804], ["La", 0.1225, 0.0953, 0.0222], ["O", 0.5479, 0.245, 0.9416], ["La", 0.3164, 0.9618, 0.2288], ["La", 0.7718, 0.0446, 0.5085], ["La", 0.734, 0.3642, 0.454], ["Be", 0.2561, 0.421, 0.001], ["O", 0.3536, 0.7214, 0.0382], ["O", 0.7173, 0.2394, 0.6072], ["O", 0.4177, 0.1037, 0.3437], ["O", 0.929, 0.7035, 0.2955], ["Be", 0.555, 0.5416, 0.3508], ["O", 0.3077, 0.7387, 0.8163], ["O", 0.4857, 0.8584, 0.9041], ["La", 0.6159, 0.0906, 0.2465], ["La", 0.8545, 0.678, 0.5033], ["O", 0.0778, 0.9404, 0.1375]]}, "run_times": ["r²SCAN and HSE06 on the channel's crystal in our DFT code (4 atoms): 11 s on 16 vCPUs (Intel Xeon).", "melt, quench and vibrations of the glass with PET-MAD, 6 runs (96 atoms): 1,559 to 2,398 s each on 4 vCPUs (AMD EPYC).", "r²SCAN relaxation of the glass in our DFT code, 6 runs (96 atoms): 263 to 1,312 s each on 16 vCPUs (Intel Xeon).", "levels of the glass in our DFT code, once with HSE06 and twice with dielectric-dependent PBE0, 6 runs (96 atoms): 370 to 572 s each on 16 vCPUs (Intel Xeon).", "melt and quench of the insulator on the channel with PET-MAD, 10 runs (285 atoms): 829 to 1,765 s each on 16 vCPUs (AMD EPYC, Intel Xeon).", "r²SCAN relaxation of the stack in our DFT code, 10 runs (375 atoms): 429 to 1,520 s each on 16 vCPUs (Intel Xeon)."]}